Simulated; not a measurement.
{"formula": "Sc4Ni13C4", "space_group": "Cmmm", "property": "Bader charges", "method": {"name": "r²SCAN, with Bader's analysis of the density", "program": "our DFT code", "known_error": "In our tests on over 100 crystals, our DFT code's and VASP's mean charges of an element differed by 0.01 e in the median, and by about 0.3 e at most, in perchlorates, where our DFT code's match a calculation with all the electrons."}, "notes": ["Sites are numbered by element in the order of the structure's list, and are given only where an element's atoms differ by 0.05 e or more.", "A Bader charge is not an oxidation state: in a salt it's usually smaller, and in an alloy it also counts how the atoms share the space.", "Our own script averages the atoms' charges, and gives any maximum of the density on a bond between two like atoms of a non-metal or metalloid to those atoms.", "Electrons between the atoms, as in an electride, count as an atom's unless the density has a maximum there."], "structure": {"cell": {"a": 11.384, "b": 11.706, "c": 3.738}, "sites": [["Sc", "4g", 0.1502, 0, 0], ["Sc", "4i", 0, 0.3171, 0], ["Ni", "2c", 0.5, 0, 0.5], ["Ni", "4e", 0.25, 0.25, 0], ["Ni", "4g", 0.3745, 0, 0], ["Ni", "8q", 0.1057, 0.1793, 0.5], ["Ni", "8q", 0.1838, 0.3927, 0.5], ["C", "4f", 0.25, 0.25, 0.5], ["C", "4j", 0, 0.0575, 0.5]], "relaxed_in": "r²SCAN", "starting_structure": "a calculated one from the Alexandria database"}, "values": {"mean_charges_e": {"Sc": 1.65, "Ni": -0.21, "C": -0.97}, "charges_of_unlike_sites_e": {"Sc1": 1.69, "Sc2": 1.62, "Ni1": -0.37, "Ni2": 0.04, "Ni3": -0.5, "Ni4": -0.18, "Ni5": -0.19, "C1": -1.07, "C2": -0.87}, "mean_basin_volumes_Å3": {"Sc": 10.7, "Ni": 13.0, "C": 9.3}}, "ground_state": {"method": "r²SCAN", "program": "our DFT code", "energy_above_hull_meV_per_atom": 0, "magnetic_order": "none"}, "run_times": {"this_property": ["Our DFT code, r²SCAN single point with Bader charges (21 atoms, 360 k-points): 54 s on 16 vCPUs (Intel Xeon)."]}}